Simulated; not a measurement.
{"formula": "ScHf2Fe4Si4", "space_group": "C2/m", "property": "plasma frequency and Fermi velocity", "method": {"name": "r²SCAN", "program": "The DFT code and BoltzTraP2 26.3.1", "known_error": "In our tests on 28 metals, its plasma frequencies missed the measured ones by 13% in the median and were mostly too high, most of all in the magnets Fe and FeSn, at 1.7 and 2.6 times the measured."}, "notes": ["BoltzTraP2 interpolated the bands from 482 irreducible k-points. The sums over the Fermi surface are at 300 K, without spin–orbit coupling. The plasma frequency is Drude's, unscreened. All electrons are taken to have one mean free path λ, which isn't calculated. Correlations that make electrons heavier are left out.", "These are the figures of the magnetic order that is given, and can change much with that order.", "The remaining notes are on the crystal's structure and ground state.", "r²SCAN puts the magnetic metals Cr, Fe and Co too low in energy beside many of their compounds, so one that has been made can seem unstable, most of all where that element is among its competing phases.", "r²SCAN can give a metal moments that are too large, or that the real one lacks, and can choose the wrong order."], "values": {"plasma_frequency_eV": 1.71, "rms_fermi_velocity_1e5_m_per_s": 2.92, "resistivity_times_mean_free_path_1e-16_ohm_m2": 51.4, "lowest_plasma_frequency_eV": 1.08, "highest_plasma_frequency_eV": 2.5, "resistivity_times_mean_free_path_along_best_axis_1e-16_ohm_m2": 26.0, "resistivity_times_mean_free_path_along_worst_axis_1e-16_ohm_m2": 110}, "structure": {"cell": {"a": 14.115, "b": 3.892, "c": 6.541, "beta": 116.67}, "sites": [["Sc", "2a", 0, 0, 0], ["Hf", "4i", 0.1239, 0, 0.5993], ["Fe", "4i", 0.3131, 0, 0.0043], ["Fe", "4i", 0.3282, 0, 0.6403], ["Si", "4i", 0.2208, 0, 0.2407], ["Si", "4i", 0.495, 0, 0.3056]], "relaxed_in": "r²SCAN", "starting_structure": "a calculated one from the Open Quantum Materials Database"}, "ground_state": {"method": "r²SCAN", "program": "dft", "energy_above_hull_meV_per_atom": 30, "magnetic_order": "antiferromagnetic"}, "notes_on_the_results": {"notes": ["The plasma frequency is 2.50 eV along b, 1.18 at 8° from the normal to the ab plane and 1.08 at 8° from a, with a root mean square of 1.71. On their own k-mesh, these sums have 0.19 states per eV and atom at the Fermi level.", "The resistivity times λ is 26.0 × 10⁻¹⁶ Ω m² along b, 92.5 at 3° from the normal to the ab plane and 110 at 3° from a, with a harmonic mean of 51.4.", "The remaining notes are on the crystal's structure and ground state.", "The crystal's relaxation began in space group Immm with 11 atoms in the primitive cell, and didn't keep that symmetry.", "Against the structure on which the magnetic orders were first compared, the lowest one's relaxation shifts atoms by up to 0.16 Å."]}, "run_times": {"this_property": ["r²SCAN single point with band energies, 6 runs (22 atoms, 384 k-points, spin-polarised): from 1.9 min (bands at 64 k-points) to 3.4 min (bands at 241 k-points) on 16 vCPUs, summing to 16 min.", "BoltzTraP2, band interpolation and Boltzmann transport, 3 runs (22 atoms, 18 bands): from 5 s (64 irreducible k-points) to 5 s (482 irreducible k-points) on 4 vCPUs (AMD EPYC), summing to 15 s.", "Together these used 4.2 vCPU-hours."]}}